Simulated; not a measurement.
{"material": "amorphous Ge₂₁As₁₈Te₄₇Se₁₄", "family": "selector and phase-change alloys", "design": {"base": "Te", "second": "Se", "second_percent": 14, "third": "Ge", "third_percent": 21, "fourth": "As", "fourth_percent": 18}, "nominal_atomic_percent": {"As": 18.0, "Ge": 21.0, "Se": 14.0, "Te": 47.0}, "method": "One cell of this glass, which learned potentials quenched from the melt and DFT then relaxed. One cell's values scatter about the glass's. The melts were cooled under a load, which was chosen to bring six trial glasses near their measured densities. So fast a quench leaves more disorder than a real glass has, and the composition may really crystallise or unmix. VASP then calculated the cells in r²SCAN+rVV10 at one k-point, without spin. A learned potential proposes how the ions follow a strain or a field, and directions in which it slides are pinned. That can leave one cell's modulus a fifth too high. The moduli are Voigt's averages, an upper bound. Neighbours are counted within 0.4 Å of the sum of their covalent radii but not across four-membered rings, and their means are over the atoms. The mean bond length averages each kind of bond's median. The formation energy is from the elements' crystals and molecules, with no correction. The electrons' responses are plain r²SCAN's. The spectrum is of independent electrons on a finer mesh, with the empty bands raised by HSE06's shift. Tauc's line is fitted where α is 100,000 to 400,000 per cm. The index is at 1550 nm, from that spectrum alone. The index leaves out the defects' absorption, below the Tauc gap or under 0.25 eV in r²SCAN. A nearly gapless cell's index can be a fifth from the others'.", "check_against_measurements": {"summary": "Against measurements on chalcogenide films and glasses, this method's mean error, and its root-mean-square error in a change, were: density 3% low and 4% (32 cases, and 1 with no value); Young's modulus 14% low and 20% (32 cases); index 7% high and 11% (18 cases); dielectric constant κ 4% high and 24% (8 cases, and 2 with no value); Tauc gap 22% low and 29% (27 cases). Over amorphous materials of all sorts, they were 1% high and 2% for 50 bond lengths, and 1% high and 13% for 53 coordination numbers. Between like materials the Tauc gap did no better than predicting no change. There were too few cases to judge dielectric constant κ. No formation energy or thermal conductivity was compared.", "properties": {"density": {"bar": "met", "least_change_taken_as_resolved": "10%"}, "Young's modulus": {"bar": "missed, with an error in a change of 20%, against a bar of 13% and 44% for predicting no change", "least_change_taken_as_resolved": "22%"}, "refractive index": {"bar": "missed, with an error in a change of 11%, against a bar of 3.5% and 22% for predicting no change", "least_change_taken_as_resolved": "13%"}, "mean bond length": {"bar": "missed, with an error in a change of 2.7% among films, against a bar of 2% and 22% for predicting no change", "least_change_taken_as_resolved": "4%"}, "mean coordination number": {"bar": "missed, with an error in a change of 13% (15% among films), against a bar of 10% and 69% for predicting no change", "least_change_taken_as_resolved": "17%"}}, "failed": {"Tauc gap, between like materials": "an error in a change of 29%, against a bar of 9% and 24% for predicting no change"}}, "atoms_in_the_cell": {"As": 18, "Ge": 21, "Se": 14, "Te": 47}, "density_g_per_cm3": 5.23, "youngs_modulus_gpa": 22.487, "mean_coordination": 2.68, "mean_bond_length_angstrom": 2.6, "formation_energy_ev_per_atom": 0.013, "bulk_modulus_gpa": 16.811, "shear_modulus_gpa": 8.804, "failures": [], "structure_from_the_learned_potential": {"cubic_cell_side_angstrom": 14.671, "positions_angstrom": {"As": [[3.63, 10.985, 11.49], [2.868, 7.262, 5.208], [2.283, 11.146, 2.089], [8.997, 13.148, 9.638], [4.412, 14.416, 7.529], [5.534, 14.489, 5.27], [11.848, 0.774, 11.695], [5.453, 11.27, 0.904], [0.27, 4.586, 0.643], [12.842, 1.383, 9.542], [0.45, 7.621, 5.785], [2.708, 3.834, 9.632], [13.541, 7.616, 9.12], [10.252, 14.466, 0.246], [5.478, 5.072, 7.019], [4.195, 12.679, 2.497], [13.848, 4.231, 11.817], [6.563, 7.152, 10.191]], "Ge": [[8.954, 8.733, 5.082], [7.658, 9.219, 3.039], [9.576, 6.46, 1.799], [11.199, 3.254, 9.622], [10.046, 9.012, 13.803], [9.533, 0.529, 11.021], [9.605, 12.049, 0.399], [14.431, 2.73, 4.358], [13.903, 14.372, 6.335], [2.863, 2.733, 11.864], [2.908, 4.768, 3.05], [0.792, 12.641, 3.368], [9.853, 7.56, 10.002], [2.546, 13.105, 6.614], [6.231, 2.736, 3.64], [5.134, 11.099, 4.424], [10.189, 11.724, 11.374], [5.505, 12.386, 8.4], [2.306, 6.224, 12.902], [7.057, 8.505, 6.883], [12.749, 4.936, 1.808]], "Se": [[14.001, 11.508, 4.851], [4.511, 1.995, 5.091], [11.816, 7.058, 1.151], [8.509, 11.095, 13.106], [8.0, 8.072, 0.961], [4.022, 10.618, 9.121], [11.521, 4.71, 11.527], [3.169, 4.162, 13.736], [2.003, 14.284, 4.585], [2.6, 4.868, 5.401], [6.73, 13.002, 10.398], [8.939, 2.469, 9.769], [11.285, 10.491, 0.835], [5.4, 8.787, 3.644]], "Te": [[10.937, 3.012, 1.847], [1.561, 2.598, 2.375], [14.647, 10.082, 13.727], [9.258, 0.319, 2.652], [0.593, 9.167, 7.876], [8.896, 4.357, 0.49], [14.417, 9.158, 3.77], [14.126, 5.145, 8.261], [11.557, 0.108, 7.694], [3.516, 0.087, 0.53], [11.491, 9.47, 11.144], [3.69, 7.925, 14.368], [2.456, 6.386, 10.31], [1.509, 12.354, 14.5], [7.835, 5.932, 7.936], [12.706, 0.878, 3.633], [8.227, 3.01, 5.331], [10.744, 10.593, 4.691], [0.935, 0.962, 12.114], [1.227, 9.772, 11.267], [5.428, 4.845, 2.365], [5.275, 9.035, 12.325], [1.747, 6.87, 2.06], [14.166, 14.106, 1.591], [0.483, 2.11, 6.748], [7.701, 11.809, 2.36], [13.781, 2.577, 13.905], [11.332, 10.71, 7.392], [8.349, 0.731, 13.351], [13.411, 5.108, 4.315], [8.204, 6.606, 12.119], [7.887, 9.352, 9.364], [5.343, 13.203, 13.831], [6.59, 0.772, 1.912], [7.981, 0.354, 6.13], [9.518, 6.256, 4.384], [14.317, 6.469, 13.284], [0.647, 13.054, 8.379], [2.952, 10.662, 5.778], [7.049, 11.559, 6.406], [5.29, 3.619, 9.249], [11.522, 7.911, 7.42], [11.568, 4.512, 7.369], [2.78, 14.388, 10.204], [12.355, 12.951, 12.212], [4.11, 7.295, 7.572], [4.909, 1.183, 11.621]]}}, "structure_relaxed_by_dft": {"cubic_cell_side_angstrom": 14.687, "positions_angstrom": {"As": [[3.591, 10.996, 11.47], [2.915, 7.337, 5.248], [2.224, 11.196, 2.156], [9.022, 13.152, 9.612], [4.525, 14.446, 7.544], [5.602, 14.51, 5.255], [11.802, 0.767, 11.862], [5.385, 11.347, 0.894], [0.302, 4.664, 0.733], [12.884, 1.467, 9.753], [0.491, 7.646, 5.869], [2.71, 3.815, 9.628], [13.445, 7.637, 9.12], [10.252, 14.461, 0.092], [5.468, 5.106, 6.967], [4.147, 12.767, 2.502], [13.883, 4.246, 11.927], [6.616, 6.902, 10.052]], "Ge": [[9.033, 8.76, 4.934], [7.672, 9.248, 2.932], [9.533, 6.435, 1.665], [11.214, 3.311, 9.769], [10.039, 8.974, 13.766], [9.526, 0.497, 11.036], [9.605, 12.037, 0.339], [14.384, 2.743, 4.456], [13.958, 14.437, 6.52], [2.943, 2.704, 11.866], [2.864, 4.763, 3.128], [0.753, 12.691, 3.466], [9.937, 7.433, 10.034], [2.61, 13.17, 6.611], [6.279, 2.782, 3.549], [5.217, 11.17, 4.451], [10.195, 11.71, 11.33], [5.535, 12.376, 8.44], [2.371, 6.236, 12.903], [7.153, 8.555, 6.807], [12.731, 4.976, 1.832]], "Se": [[14.093, 11.588, 5.087], [4.607, 2.001, 5.053], [11.817, 7.132, 1.234], [8.506, 11.058, 13.059], [7.942, 8.069, 0.843], [3.96, 10.66, 9.071], [11.526, 4.735, 11.71], [3.273, 4.181, 13.698], [2.038, 14.372, 4.588], [2.605, 4.939, 5.495], [6.754, 12.948, 10.445], [8.966, 2.487, 9.821], [11.274, 10.442, 0.765], [5.438, 8.848, 3.701]], "Te": [[10.914, 3.018, 1.821], [1.456, 2.614, 2.412], [14.673, 10.063, 13.769], [9.293, 0.284, 2.481], [0.517, 9.219, 7.926], [8.998, 4.336, 0.274], [14.262, 9.249, 3.971], [14.152, 5.176, 8.35], [11.647, 0.142, 7.89], [3.544, 0.194, 0.606], [11.536, 9.484, 11.077], [3.746, 7.976, 14.318], [2.395, 6.353, 10.313], [1.331, 12.346, 14.601], [7.88, 5.778, 7.862], [12.618, 0.888, 3.799], [8.302, 3.045, 5.215], [10.803, 10.665, 4.536], [1.041, 0.889, 12.209], [1.203, 9.783, 11.257], [5.358, 4.903, 2.368], [5.226, 9.014, 12.214], [1.693, 6.838, 2.088], [13.958, 14.065, 1.762], [0.538, 2.154, 6.835], [7.696, 11.864, 2.312], [13.91, 2.549, 13.97], [11.275, 10.691, 7.286], [8.236, 0.612, 13.321], [13.321, 5.105, 4.389], [8.18, 6.391, 12.056], [7.908, 9.195, 9.403], [5.148, 13.22, 13.781], [6.586, 0.826, 1.802], [8.11, 0.371, 5.979], [9.384, 6.218, 4.238], [14.414, 6.474, 13.361], [0.729, 13.092, 8.457], [2.938, 10.73, 5.695], [7.106, 11.479, 6.52], [5.305, 3.692, 9.223], [11.468, 7.885, 7.356], [11.621, 4.465, 7.439], [2.824, 14.368, 10.209], [12.364, 12.927, 12.168], [4.267, 7.405, 7.552], [5.033, 1.208, 11.643]]}}, "run_times": ["melt and quench on a learned NEP in LAMMPS, and an anneal on PET-MAD-S 1.6, 6 runs (100 atoms): 929 to 1,075 s each on 4 vCPUs (AMD EPYC).", "r²SCAN+rVV10 relaxation in VASP, 6 runs (100 atoms): 304 to 2,311 s each on 16 vCPUs (AMD EPYC, Intel Xeon).", "r²SCAN response to a field in VASP, 3 runs (100 atoms): 1,831 to 3,704 s each on 16 vCPUs (AMD EPYC).", "r²SCAN+rVV10 force constants in VASP, 3 runs (100 atoms): 512 to 805 s each on 16 vCPUs (AMD EPYC, Intel Xeon).", "r²SCAN+rVV10 elastic constants in VASP, 6 runs (100 atoms): 761 to 1,381 s each on 16 vCPUs (AMD EPYC).", "HSE06 levels in VASP, 4 runs (100 atoms): 181 to 335 s each on 16 vCPUs (AMD EPYC, Intel Xeon).", "r²SCAN optical spectrum in VASP, 4 runs (100 atoms): 472 to 809 s each on 16 vCPUs (AMD EPYC, Intel Xeon).", "r²SCAN response to a field in VASP, with no result: 129 s on 16 vCPUs (Intel Xeon)."]}